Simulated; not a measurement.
{"formula": "La2MnRhSi4", "space_group": "Amm2", "property": "altermagnetism and spin splitting", "method": {"name": "r²SCAN", "program": "dft", "known_error": "Its classing of a given order agreed with a second analysis for all 137 antiferromagnets in our tests, so it is as sure as the calculated order and structure."}, "notes": ["These values belong to the calculated collinear order, which may well not be the real one, and another order would have others.", "The remaining notes are on the crystal's structure and ground state.", "r²SCAN can give a metal moments that are too large, or that the real one lacks, and can choose the wrong order."], "structure": {"cell": {"a": 4.139, "b": 4.239, "c": 17.456}, "sites": [["La", "2a", 0, 0, 0], ["La", "2b", 0.5, 0, 0.2029], ["Mn", "2a", 0, 0, 0.3501], ["Rh", "2b", 0.5, 0, 0.853], ["Si", "2a", 0, 0, 0.6362], ["Si", "2a", 0, 0, 0.7774], ["Si", "2b", 0.5, 0, 0.4256], ["Si", "2b", 0.5, 0, 0.5655]], "relaxed_in": "r²SCAN", "starting_structure": "a calculated one from the Open Quantum Materials Database"}, "values": {"is_altermagnet": false, "largest_spin_moment_within_a_sphere_μB": 3.4}, "ground_state": {"method": "r²SCAN", "program": "dft", "energy_above_hull_meV_per_atom": 16, "magnetic_order": "antiferromagnetic"}, "notes_on_the_results": {"notes": ["In the calculated order, spins are parallel out to 4.14 Å, and opposed in all of the Mn–Mn pairs at 4.24 Å and in all at 5.92 Å. The real crystal's pattern can be another.", "It isn't an altermagnet, since a translation takes one spin's atoms to the other's, which makes the two spins' bands the same at every k-point. None of the orders that were searched is one."]}}